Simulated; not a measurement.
{"material": "amorphous Si₈₅Y₉Al₆ oxynitride with 37% N", "nominal_atomic_percent": {"Al": 2.29, "N": 22.9, "O": 39.0, "Si": 32.39, "Y": 3.43}, "how_its_cells_were_made": "The learned potential PET-MAD-S 1.6 cooled 6 melts of about 99 atoms (starting temperature 3900 to 4300 K) at 86 to 95 K/ps, with its pressure corrected to DFT's, to 45% of their starting temperature, and then to 300 K in a few ps. VASP, in r²SCAN+rVV10 without spin, then relaxed each glass's atoms and volume at 0 K. Springs kept the hot anions from pairing. So fast a quench leaves more disorder than a real glass has, and the composition may really crystallise or unmix.", "cell": "Number 5 of 6. One cell's values scatter about the glass's.", "atoms_in_the_cell": {"Al": 2, "N": 22, "O": 38, "Si": 31, "Y": 4}, "structure": {"method": "A learned potential's quench, last relaxed in r²SCAN+rVV10 by our DFT code.", "cubic_cell_side_angstrom": 10.652, "positions_angstrom": {"Al": [[10.48, 1.42, 0.89], [4.08, 1.5, 10.62]], "N": [[1.74, 6.51, 4.12], [3.42, 3.18, 9.85], [3.35, 4.0, 5.21], [7.23, 9.7, 9.29], [0.14, 5.08, 0.92], [7.57, 1.23, 0.34], [3.2, 10.62, 0.53], [1.68, 1.16, 9.15], [3.47, 8.18, 2.01], [2.49, 6.5, 8.77], [4.52, 5.76, 7.22], [1.39, 10.24, 6.57], [0.16, 10.44, 0.2], [10.57, 8.67, 4.83], [1.21, 2.63, 0.9], [5.4, 1.1, 9.46], [9.31, 5.27, 9.17], [10.42, 7.87, 8.55], [4.94, 7.7, 9.23], [2.93, 4.88, 1.37], [5.76, 9.65, 0.9], [6.64, 8.77, 7.12]], "O": [[9.79, 5.78, 4.71], [4.16, 6.94, 4.26], [6.52, 0.81, 7.08], [0.75, 0.6, 4.06], [1.0, 4.5, 5.86], [5.79, 9.8, 4.82], [9.87, 2.9, 4.6], [9.2, 4.01, 6.76], [6.02, 4.12, 5.61], [0.91, 3.82, 9.13], [6.32, 7.77, 2.93], [9.36, 1.6, 2.38], [5.09, 1.78, 4.7], [7.37, 3.39, 1.97], [3.96, 0.07, 7.47], [8.97, 0.33, 4.63], [7.99, 8.52, 4.77], [5.4, 4.81, 0.52], [8.67, 0.99, 8.51], [7.55, 3.31, 8.79], [9.53, 2.78, 10.38], [4.31, 0.02, 2.93], [7.57, 5.96, 1.28], [5.79, 5.15, 3.09], [10.37, 7.3, 2.57], [3.39, 8.29, 6.96], [6.86, 0.91, 3.01], [1.27, 4.01, 3.3], [7.27, 5.58, 7.38], [4.59, 2.47, 1.37], [9.44, 7.39, 0.27], [4.53, 2.59, 7.12], [2.01, 9.24, 9.01], [8.92, 9.89, 6.85], [1.32, 7.43, 0.23], [7.61, 7.24, 9.31], [2.48, 9.13, 4.28], [6.29, 6.78, 5.3]], "Si": [[2.74, 9.71, 7.39], [7.51, 10.31, 7.69], [10.08, 4.31, 5.44], [1.77, 10.58, 10.36], [1.81, 2.63, 9.92], [5.62, 6.61, 3.71], [2.92, 7.73, 3.57], [4.18, 9.71, 1.61], [10.31, 4.29, 10.12], [8.2, 2.07, 9.62], [3.91, 7.12, 8.0], [5.95, 5.51, 6.45], [9.21, 6.99, 9.32], [5.1, 1.17, 7.81], [2.06, 4.78, 4.53], [9.16, 9.48, 5.26], [4.72, 3.12, 5.5], [6.59, 4.8, 1.69], [5.51, 0.46, 3.87], [6.54, 8.54, 5.49], [7.63, 1.81, 1.94], [8.3, 4.53, 8.0], [1.3, 7.62, 9.18], [4.06, 3.84, 0.7], [1.45, 4.14, 1.69], [9.98, 1.41, 3.99], [6.43, 8.24, 8.72], [6.38, 0.04, 10.38], [1.22, 9.86, 4.95], [0.05, 6.78, 1.09], [0.1, 7.04, 4.16]], "Y": [[3.66, 6.77, 0.32], [2.83, 4.32, 7.6], [10.53, 10.34, 8.39], [7.46, 8.08, 1.2]]}}, "density": {"method": "The volume that VASP's r²SCAN+rVV10 gave after the learned potential's quench.", "known_error": "It was 4% from the measured density (root mean square) in 45 oxide glasses and dense films.", "g_per_cm3": 3.02}, "thermal_conductivity": {"method": "Calculated by the harmonic theory of Allen and Feldman, in r²SCAN+rVV10 without spin, by our plane-wave PAW DFT code. That relaxed the cell's atoms again at its volume, to 0.003 eV/Å, and found its force constants by perturbation theory, at 500 eV and Γ. They were interpolated to 4×4×4 wavevectors, with the long-ranged forces of the Born charges. A mode's diffusivity sums its couplings to the others by the heat flux, and we gave that sum's delta function a Gaussian's standard deviation of 1.6 meV, which is four spacings of the lower half of the modes. The modes have Bose–Einstein statistics, and the structure is frozen at every temperature. Anharmonicity, the long free paths of sound waves, any electrons' heat and a film's interfaces are left out.", "known_error": "It usually reads low, and it failed its check on films. For about 55 bulk oxide glasses at room temperature, it gave a median 0.8 of the measured value, and 0.65 to 1.1 for eight in ten. About a quarter of those were measured as diffusivities, which we multiplied by our own heat capacities. For 19 oxide and nitride films the median was 0.8 too, but that range was 0.5 to 1.6, and it predicted the changes between one laboratory's films no better than assuming none. In–Zn and In–Ga–Zn oxides read 0.45 to 0.75, and no oxide of Hf or Zr could be checked. Other temperatures are nearly unchecked, and the cold values can be much lower still, as Si₃N₄'s was at 100 K.", "at_300_k_w_per_m_k": 1.03, "along_x_y_and_z_at_300_k_w_per_m_k": [1.05, 1.06, 0.967], "by_temperature_w_per_m_k": {"100 K": 0.429, "150 K": 0.649, "200 K": 0.813, "250 K": 0.935, "300 K": 1.03, "400 K": 1.15, "500 K": 1.23, "600 K": 1.28}}, "dielectric_response": {"method": "Perturbation theory in r²SCAN+rVV10 by our DFT code, on a shifted 2×2×2 mesh, with the ions' part from the harmonic modes at Γ. One soft mode can dominate that part in a cell.", "known_error": "These weren't themselves checked against measurements. In 356 oxide cells both constants were a median 2% above those of a method in VASP, whose static constant erred by about 25% against measured oxides. That one was 1.6 to 1.8 times too high for five of nine films with much La or Zr, and only 0.4 to 0.6 of the four highest measured constants, those of Nb₂O₅, SrTa₂O₆, LaLuO₃ and a bismuth borate.", "electronic_dielectric_constant": 3.12, "static_dielectric_constant": 7.08, "mean_born_charges_e": {"Al": 2.61, "N": -2.23, "O": -1.89, "Si": 3.28, "Y": 3.48}}, "run_times": ["r²SCAN+rVV10 relaxation, perturbation theory with a field and Allen–Feldman sums in our DFT code (97 atoms): 366 s on 16 vCPUs (AMD EPYC)."]}